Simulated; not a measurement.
{"film": "amorphous InGaZnO₄", "defect": "one added H", "method": "Plane-wave PAW DFT in VASP 6.6.1, with the potentials In_d, Ga_d_GW, Zn, O and H, at 450 eV, in a periodic amorphous cell of about 72 metal atoms, made self-consistent at the one k-point (¼, ¼, ¼). Each run begins with a rough one in PBEsol, which in a charged cell gives a BRMIX warning, as it starts from neutral atoms. Every run is a single point at a structure that r²SCAN relaxed in our DFT code, in a cell that a learned potential had quenched. A defect's structure is a minimum from a search about one site. It needn't be the lowest there, nor its charge the stable one. The cell has one defect for about 100 O, and a uniform background cancels any charge. Its O are matched to the perfect film's by the least movement, which also names any vacant site, and a distance from the defect is from the nearest of that site and its H. r²SCAN and LAK are meta-GGAs, and HSE06 is a screened hybrid. A quadrupole coupling, as NMR sees it, is C_Q = eQV_zz/h, where V_zz is the largest principal value in size of the electric field gradient at the nucleus, with the atoms at rest and no spin. η is that tensor's asymmetry, from 0 to 1, and near 1 the sign of C_Q means little. Q is 2.85783 for ²H, −25.58 for ¹⁷O, 772 for ¹¹⁵In, 107 for ⁷¹Ga and 122 for ⁶⁷Zn, in mb (Pyykkö, Mol. Phys. 116, 1328, 2018), the last good to 8%. The cores are frozen, so their polarisation is left out. The atoms described are any H, any hydroxyl's O, the nearest metal to any H on metal and, where electrons are trapped, the nearby metal or pair of metals whose spheres gain most s electrons in r²SCAN. Beside an H, those must also match the metals that hold the electrons in our DFT code. If that leaves no O or no metal, the most changed one is added, which is that within 4 Å whose 1s level the defect moves most, up or down. In, Ga and Zn count as bonded to O within 2.65, 2.35 and 2.5 Å, and to H within 2.45, 2.2 and 2.25, and H to O within 1.3.", "film's_making": "The film is modelled by 8 cubic, periodic and stoichiometric cells of 168 atoms, with no surface and no hydrogen of their own. A learned potential cooled each from a melt, at 10 K/ps from 1,900 to 700 K, at no pressure. r²SCAN relaxed the cells to zero pressure, though a cube keeps a shear stress of about 1 GPa, and aged them: it put a vacancy (neutral, and +2) or a proton at each O, or a hydride beside each metal atom, relaxed, undid that and relaxed again, and kept any form that was over 0.04 eV lower with no O–O or metal–metal bond. A wider search can still find lower ones. A sputtered or ALD film isn't made so, and its structure may differ.", "known_errors": "Against PySCF's r²SCAN with all electrons in 11 small molecules, the gradients at In, Ga and Zn were on average 10 to 12% too small with the usual potentials, and 2 to 4% with semicore ones, which free the next s and p shells. With either they were about 4% too small at O, and 3% too large at H. In four cells of amorphous InGaZnO₄, semicore potentials raised In's by 10%, Ga's by 9% and Zn's by 4%. No value here is corrected for that. In five defects' cells with the usual potentials, a cutoff of 600 eV or four k-points moved an element's in r²SCAN by under 1% on average. No larger cell was tried, and no second code has repeated a film.", "lab_check": "Against seven measured couplings of Zn, Ga and O in crystalline oxides and hydroxides, r²SCAN's median miss was 20%, which misses our bar of 15%, LAK's 20% and HSE06's 18%. r²SCAN's were 20 to 26% too small at three Ga, 43% at the one Zn, and up to 17% too large at three O. With semicore potentials, which we tried afterwards, its median miss was 18%. We found none at In or H, or in a film.", "series": "Quadrupole couplings: added H atoms in amorphous InGaZnO₄", "cell": {"name": "cell 8, site 114", "atoms_with_no_defect": "In24 Ga24 Zn24 O96", "side_Å": 12.92, "film's_density_g/cm³": 5.84}, "charge": "+1", "hydrogen_is": "a hydroxyl", "atoms_within_4_Å_of_the_defect_or_described_below,_by_their_numbers_in_this_cell,_xyz_in_Å": "H 168: 0.00 0.00 0.00; O 80: -0.70 -0.06 -0.66; O 147: 0.63 -2.45 -0.25; In 20: -1.48 1.89 -1.01; O 143: -0.28 2.55 0.55; In 22: -1.16 -2.05 -1.22; O 101: -1.14 0.37 2.49; Ga 40: -2.57 -0.12 1.53; Ga 28: 2.20 -1.81 -1.00; O 162: 3.14 -0.38 -0.22; O 125: 1.32 -1.33 -2.61; O 78: 0.25 1.72 -2.71; O 74: -3.00 1.21 0.30; O 119: -2.74 -1.71 0.54; O 150: 1.72 -0.98 2.64; Zn 59: -0.65 2.32 2.43; Ga 46: 3.12 -0.31 1.66; In 21: 1.29 -2.91 1.75; Ga 32: 1.07 0.23 -3.47; Ga 34: 1.12 3.55 0.03; Zn 69: -0.35 -0.97 3.62; O 114: 2.50 2.69 -0.84; O 100: -2.59 -1.32 -2.54; O 115: -0.60 -2.81 2.75", "nuclei": [{"nucleus": "²H of atom 168", "is": "a hydroxyl's H", "neighbours_(and_how_many_O_each_metal_has)": "nearest O at 0.963 and 2.54 Å; its O has In at 2.12 Å (6 O), In at 2.13 Å (6 O)", "C_Q_MHz": {"r²SCAN": 0.311, "LAK": 0.312, "HSE06": 0.313}, "η": {"r²SCAN": 0.07, "LAK": 0.07, "HSE06": 0.06}}, {"nucleus": "¹⁷O of atom 80", "is": "a hydroxyl's O", "neighbours_(and_how_many_O_each_metal_has)": "In at 2.12 Å (6 O), In at 2.13 Å (6 O); H at 0.963 Å", "from_the_defect_Å": 0.96, "in_the_perfect_film": "Ga at 1.86 Å (4 O), In at 2.09 Å (5 O), In at 2.14 Å (6 O)", "moved_from_there_Å": 0.05, "in_the_perfect_film_in_r²SCAN": {"C_Q_MHz": 4.35, "η": 0.32}, "C_Q_MHz": {"r²SCAN": -7.48, "LAK": -7.76, "HSE06": -7.43}, "η": {"r²SCAN": 0.87, "LAK": 0.76, "HSE06": 0.93}}, {"nucleus": "⁷¹Ga of atom 32", "is": "the most changed metal within 4 Å", "neighbours": "O at 1.81, 1.83, 1.86 and 1.90 Å; nearest metal Zn at 2.93 Å", "from_the_defect_Å": 3.64, "in_the_perfect_film": "O at 1.83, 1.83, 1.85 and 1.86 Å; nearest metal In at 2.97 Å", "moved_from_there_Å": 0.08, "in_the_perfect_film_in_r²SCAN": {"C_Q_MHz": 11.8, "η": 0.3}, "C_Q_MHz": {"r²SCAN": 14.0, "LAK": 13.9, "HSE06": 14.6}, "η": {"r²SCAN": 0.94, "LAK": 0.94, "HSE06": 0.92}}], "other_atoms_within_4_Å": {"columns": "the atom (and its neighbours), its distance from the defect in Å, C_Q in MHz in the perfect film in r²SCAN, the same here in r²SCAN, LAK and HSE06, and η here in r²SCAN", "rows": ["O 147 (In2Ga) 2.54 4.04 4.32 4.00 4.57 0.58", "In 20 (6 O) 2.60 -248 -229 -228 -242 0.44", "O 143 (InGaZn) 2.62 5.46 5.17 4.71 5.39 0.04", "In 22 (6 O, was 5 O) 2.65 438 339 335 356 0.86", "O 101 (GaZn2) 2.76 6.32 5.98 5.58 6.13 0.31", "Ga 40 (4 O) 2.99 -19.3 -20.2 -20.3 -21.1 0.63", "Ga 28 (5 O) 3.02 -18.8 13.2 13.3 13.8 0.71", "O 162 (InGa2) 3.17 6.22 6.03 5.71 6.15 0.38", "O 125 (Ga2Zn, was InGa2Zn) 3.22 -1.97 3.75 3.51 3.90 0.58", "O 78 (In2GaZn) 3.22 2.75 2.80 2.63 2.89 0.87", "O 74 (In2Ga, was In3Ga) 3.25 3.43 4.75 4.33 5.02 0.26", "O 119 (In2Ga2, was InGa2) 3.28 -4.01 -2.93 -2.85 -2.91 0.62", "O 150 (InGaZn2) 3.30 3.81 3.69 3.39 3.85 0.47", "Zn 59 (4 O) 3.42 24.6 24.6 25.2 25.0 0.30", "Ga 46 (4 O) 3.55 -9.1 -8.8 -8.7 -9.1 0.34", "In 21 (6 O) 3.63 126 -119 -119 -127 0.38", "Ga 34 (4 O) 3.73 23.0 20.2 20.1 20.9 0.25", "Zn 69 (5 O) 3.77 30.7 28.1 28.8 28.6 0.92", "O 114 (Ga2Zn) 3.77 4.55 4.49 4.19 4.59 0.55", "O 100 (In2Ga) 3.86 5.41 5.40 4.97 5.68 0.26", "O 115 (In3Zn) 3.98 -1.91 -2.28 -2.16 -2.35 0.46"]}, "run_times": ["r²SCAN ground state, with core levels and field gradients, in VASP, 2 runs (168 to 169 atoms): 472 to 492 s each on 16 vCPUs (AMD EPYC, Intel Xeon).", "LAK ground state, with core levels and field gradients, in VASP (169 atoms): 908 s on 16 vCPUs (AMD EPYC).", "HSE06 ground state, with core levels and field gradients, in VASP (169 atoms): 3,387 s on 16 vCPUs (AMD EPYC)."]}